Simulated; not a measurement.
{"formula": "NiZnGe", "space_group": "P4/nmm", "property": "relaxed structure and formation energy", "method": {"name": "r²SCAN", "program": "dft", "known_error": "On alloys and other crystals with few anions or none in our tests, it missed measured formation enthalpies by 0.05 eV per atom and volumes by 1.5% on average. Its competing phases and elements may have used any of our builds. Put on one zero, their energies agreed within 0.13 meV per atom in nine of ten, but about one magnetic run in fifty ended in another state."}, "notes": ["A learned potential took the relaxation's first steps, and DFT finished it. No distortion of lower symmetry was looked for, except any that an order of spins or orbitals brings, so the crystal may be unstable against one.", "The hull is built from a list of measured and predicted phases of these elements, in the same method. Most of those were relaxed by a learned potential and then loosely by DFT, which in a few left the potential's cell as it was.", "In our tests the cohesive energies of 22 transition metals missed by 0.4 eV per atom on average, and a compound carries its elements' errors in proportion.", "The states at the Fermi level are averaged over about 0.1 eV.", "The formation energy is relative to ferromagnetic fcc Ni, hcp Zn and diamond Ge."], "values": {"formation_energy_eV_per_atom": -0.161, "energy_above_hull_meV_per_atom": 48, "cohesive_energy_eV_per_atom": 3.5, "band_gap_eV": 0.0, "states_at_fermi_level_per_eV_per_atom": 0.5, "unenhanced_sommerfeld_coefficient_mJ_per_K2_per_mol_of_atoms": 1.18, "density_g_per_cm3": 7.75, "volume_Å3_per_atom": 14.05, "magnetic_order": "none", "dimensions_of_bonding": 3, "is_polar": false, "nearest_neighbours_Å": {"Ni–Ge": 2.44, "Zn–Ge": 2.49}, "neighbours": {"Ni": "4 Ge at 2.44 Å, 4 Zn at 2.55 Å and 4 Ni at 2.74 Å [cuboctahedron]", "Zn": "5 Ge (1 at 2.49 and 4 at 2.74 Å) and 4 Ni at 2.55 Å", "Ge": "4 Ni at 2.44 Å and 5 Zn (1 at 2.49 and 4 at 2.74 Å)"}, "shortest_distances_of_other_pairs_Å": {"Zn–Zn": 3.59, "Ge–Ge": 3.82}, "lowest_mixture_of_other_formulas": [{"formula": "NiGe", "space_group": "Pnma", "share_of_atoms": 0.545, "formation_energy_eV_per_atom": -0.263, "structure_is_from": "the Materials Project"}, {"formula": "Ni2Zn11", "space_group": "I-43m", "share_of_atoms": 0.394, "formation_energy_eV_per_atom": -0.168, "structure_is_from": "the Materials Project"}, {"formula": "Ge", "share_of_atoms": 0.061}], "energy_above_that_mixture_meV_per_atom": 48}, "structure": {"origin_choice": 2, "cell": {"a": 3.869, "c": 5.631}, "sites": [["Ni", "2a", 0.75, 0.25, 0], ["Zn", "2c", 0.25, 0.25, 0.2937], ["Ge", "2c", 0.25, 0.25, 0.7362]], "relaxed_in": "r²SCAN", "before_relaxation": {"source": "a calculated one from the Alexandria database", "space_group": "P4/nmm", "origin_choice": 2, "cell": {"a": 3.906, "c": 5.731}, "sites": [["Ni", "2a", 0.75, 0.25, 0], ["Zn", "2c", 0.25, 0.25, 0.2956], ["Ge", "2c", 0.25, 0.25, 0.7349]]}}, "notes_on_the_results": {"notes": ["Another structure of this formula, one built by analogy with a form of MgNiGe, in space group Pnma, lies 29 meV per atom below the crystal. That structure has a formation energy of −0.190 eV per atom and 14.2 Å³ per atom, and is listed with 12 atoms in its primitive cell. On its own mesh of k-points, that structure's gap is zero in r²SCAN.", "The relaxed crystal is itself among the listed phases, one from Alexandria.", "No lower state came from starting with parallel or opposed spins. The first, coarse run had moments, which died in the relaxation."]}, "run_times": {"relaxation_and_ground_state": ["The learned potential PET-OMat, first guess at the structure, which DFT may not use (6 atoms): 9 s on 4 vCPUs (AMD EPYC).", "r²SCAN single point, 12 runs: from 9 s (6 atoms, 392 k-points, light settings) to 33 s (12 atoms, 200 k-points, spin-polarised, light settings) on 4 vCPUs (Intel Xeon), summing to 4.4 min.", "r²SCAN relaxation, 3 runs (6 atoms): from 7 s (490 k-points, spin-polarised, 6 steps) to 11 s (490 k-points, spin-polarised, 7 steps) on 16 vCPUs, summing to 27 s.", "r²SCAN single point with band energies (6 atoms, 490 k-points, bands at 224 k-points): 22 s on 4 vCPUs (Intel Xeon).", "Together these used 27 vCPU-minutes."]}}